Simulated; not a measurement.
{"material": "amorphous Hf₇₅Ta₂₀La₅ oxide", "nominal_atomic_percent": {"Hf": 24.39, "La": 1.63, "O": 67.48, "Ta": 6.5}, "how_its_cells_were_made": "The learned potential PET-MAD-S 1.6 cooled 6 melts of about 98 atoms (starting temperature 4200 to 4400 K) at 93 to 98 K/ps, with its pressure corrected to DFT's, to 45% of their starting temperature, and then to 300 K in a few ps. VASP, in r²SCAN+rVV10 without spin, then relaxed each glass's atoms and volume at 0 K. Springs kept the hot anions from pairing. So fast a quench leaves more disorder than a real glass has, and the composition may really crystallise or unmix.", "cell": "Number 5 of 6. One cell's values scatter about the glass's.", "atoms_in_the_cell": {"Hf": 24, "La": 2, "O": 66, "Ta": 6}, "structure": {"method": "A learned potential's quench, last relaxed in r²SCAN+rVV10 by our DFT code.", "cubic_cell_side_angstrom": 10.749, "positions_angstrom": {"Hf": [[4.6, 10.03, 5.17], [4.45, 0.99, 8.13], [10.65, 6.48, 2.87], [2.74, 7.17, 7.06], [6.96, 1.71, 10.25], [1.66, 0.43, 4.06], [3.52, 8.15, 2.15], [7.76, 4.92, 3.61], [5.23, 5.24, 1.76], [0.89, 5.49, 9.48], [6.93, 1.84, 3.08], [1.72, 3.12, 6.61], [7.27, 1.68, 6.81], [10.07, 0.62, 1.34], [2.78, 5.57, 4.15], [1.07, 9.22, 10.11], [1.25, 1.84, 9.45], [10.31, 6.53, 6.15], [1.71, 10.26, 7.09], [9.43, 9.57, 4.58], [5.84, 8.81, 10.23], [9.46, 3.65, 0.55], [10.42, 3.5, 4.22], [6.74, 9.47, 2.67]], "La": [[5.12, 4.2, 6.59], [3.64, 0.53, 1.02]], "O": [[1.17, 0.36, 0.35], [2.58, 2.63, 0.14], [1.64, 6.64, 5.42], [5.59, 0.31, 6.67], [5.95, 2.26, 8.47], [4.74, 7.78, 8.91], [8.36, 1.84, 1.17], [10.36, 7.82, 4.32], [0.03, 2.55, 2.17], [8.54, 2.92, 3.92], [6.8, 5.58, 5.29], [9.23, 4.91, 2.13], [0.7, 4.52, 0.64], [5.46, 10.75, 9.73], [7.87, 8.84, 9.06], [3.53, 2.63, 7.57], [8.06, 0.74, 8.67], [3.17, 8.96, 6.2], [10.67, 10.14, 8.46], [4.93, 7.02, 0.63], [8.82, 6.07, 7.41], [0.86, 6.43, 7.72], [5.06, 9.45, 1.28], [9.85, 9.71, 0.19], [7.42, 8.93, 0.82], [1.93, 8.62, 8.34], [3.41, 4.39, 2.3], [9.45, 7.52, 1.76], [6.08, 5.39, 8.46], [0.19, 4.34, 6.06], [8.53, 0.15, 6.16], [3.07, 3.98, 5.29], [0.87, 2.13, 4.92], [5.88, 1.52, 1.21], [4.96, 4.52, 10.69], [9.69, 4.82, 9.63], [6.41, 2.43, 5.19], [7.91, 3.51, 7.39], [10.24, 2.03, 10.31], [7.64, 3.59, 10.21], [7.81, 6.48, 10.21], [2.71, 0.29, 9.0], [6.36, 3.79, 2.64], [0.53, 10.13, 5.51], [1.07, 4.65, 3.3], [0.99, 1.44, 7.47], [4.26, 6.4, 5.64], [2.46, 1.79, 2.69], [5.73, 0.29, 3.67], [1.3, 3.71, 8.63], [9.4, 8.52, 6.56], [2.6, 8.91, 0.56], [0.0, 10.51, 3.07], [5.81, 8.51, 5.98], [9.55, 5.52, 4.47], [6.73, 6.41, 2.78], [5.07, 8.63, 3.62], [3.0, 0.59, 5.73], [10.72, 7.44, 10.11], [3.01, 9.89, 3.24], [2.62, 6.12, 10.28], [3.49, 5.49, 7.95], [7.66, 8.49, 4.14], [4.35, 6.44, 3.23], [1.87, 7.04, 2.65], [8.25, 0.06, 3.0]], "Ta": [[7.95, 4.98, 8.63], [1.89, 3.39, 1.73], [8.92, 9.87, 7.86], [5.84, 7.16, 4.73], [4.39, 5.98, 9.6], [8.92, 7.87, 0.02]]}}, "density": {"method": "The volume that VASP's r²SCAN+rVV10 gave after the learned potential's quench.", "known_error": "It was 4% from the measured density (root mean square) in 45 oxide glasses and dense films.", "g_per_cm3": 8.96}, "thermal_conductivity": {"method": "Calculated by the harmonic theory of Allen and Feldman, in r²SCAN+rVV10 without spin, by our plane-wave PAW DFT code. That relaxed the cell's atoms again at its volume, to 0.003 eV/Å, and found its force constants by perturbation theory, at 500 eV and Γ. They were interpolated to 4×4×4 wavevectors, with the long-ranged forces of the Born charges. A mode's diffusivity sums its couplings to the others by the heat flux, and we gave that sum's delta function a Gaussian's standard deviation of 1.1 meV, which is four spacings of the lower half of the modes. The modes have Bose–Einstein statistics, and the structure is frozen at every temperature. Anharmonicity, the long free paths of sound waves, any electrons' heat and a film's interfaces are left out.", "known_error": "It usually reads low, and it failed its check on films. For about 55 bulk oxide glasses at room temperature, it gave a median 0.8 of the measured value, and 0.65 to 1.1 for eight in ten. About a quarter of those were measured as diffusivities, which we multiplied by our own heat capacities. For 19 oxide and nitride films the median was 0.8 too, but that range was 0.5 to 1.6, and it predicted the changes between one laboratory's films no better than assuming none. In–Zn and In–Ga–Zn oxides read 0.45 to 0.75, and no oxide of Hf or Zr could be checked. Other temperatures are nearly unchecked, and the cold values can be much lower still, as Si₃N₄'s was at 100 K.", "at_300_k_w_per_m_k": 0.835, "along_x_y_and_z_at_300_k_w_per_m_k": [0.838, 0.85, 0.817], "by_temperature_w_per_m_k": {"100 K": 0.405, "150 K": 0.561, "200 K": 0.681, "250 K": 0.77, "300 K": 0.835, "400 K": 0.917, "500 K": 0.963, "600 K": 0.991}}, "dielectric_response": {"method": "Perturbation theory in r²SCAN+rVV10 by our DFT code, on a shifted 2×2×2 mesh, with the ions' part from the harmonic modes at Γ. One soft mode can dominate that part in a cell.", "known_error": "These weren't themselves checked against measurements. In 356 oxide cells both constants were a median 2% above those of a method in VASP, whose static constant erred by about 25% against measured oxides. That one was 1.6 to 1.8 times too high for five of nine films with much La or Zr, and only 0.4 to 0.6 of the four highest measured constants, those of Nb₂O₅, SrTa₂O₆, LaLuO₃ and a bismuth borate.", "electronic_dielectric_constant": 4.39, "static_dielectric_constant": 19.2, "mean_born_charges_e": {"Hf": 5.07, "La": 4.21, "O": -2.51, "Ta": 5.94}}, "run_times": ["r²SCAN+rVV10 relaxation, perturbation theory with a field and Allen–Feldman sums in our DFT code (98 atoms): 761 s on 16 vCPUs (AMD EPYC)."]}